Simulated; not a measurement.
{"formula": "KLi2Sc3S6", "space_group": "C2/m", "property": "effective masses", "method": {"name": "r²SCAN without spin–orbit coupling or phonons, as the bare bands' conductivity masses, averaged over each edge's carriers at 300 K", "program": "The DFT code and BoltzTraP2 26.3.1", "known_error": "In our tests against HSE06 with spin–orbit coupling, r²SCAN's mean masses were 8% off for the electrons of 12 semiconductors and 13% off for the holes of nine, which were mostly too light."}, "notes": ["A carrier's mass is the harmonic mean over directions.", "The distance to the next band is the least at one k-point, among the states within 0.1 eV of the edge.", "Coordinates of k are in the reciprocal axes of the conventional cell.", "The remaining notes are on the crystal's structure and ground state.", "The gap in r²SCAN is typically 20 to 30% too narrow, by our tests."], "structure": {"cell": {"a": 17.397, "b": 3.751, "c": 7.831, "beta": 107.56}, "sites": [["K", "2a", 0, 0, 0], ["Li", "4i", 0.3172, 0, 0.6552], ["Sc", "2c", 0, 0, 0.5], ["Sc", "4i", 0.3307, 0, 0.1731], ["S", "4i", 0.1619, 0, 0.5859], ["S", "4i", 0.1778, 0, 0.069], ["S", "4i", 0.4861, 0, 0.2756]], "relaxed_in": "r²SCAN", "starting_structure": "a calculated one from the Alexandria database"}, "values": {"electron_mass_mₑ": 0.74, "electron_masses_by_direction_mₑ": {"along b": 0.48, "normal to the ab plane": 0.77, "along a": 1.5}, "electron_density_of_states_mass_mₑ": 1.1, "effective_density_of_conduction_states_at_300_K_per_cm3": 3e+19, "conduction_bottom_at": "zone-boundary point k = (1, 0, 0)", "distance_to_the_next_conduction_band_eV": 0.25, "hole_mass_mₑ": 0.75, "hole_masses_by_direction_mₑ": {"at 23° from [101]": 0.52, "along b": 0.54, "at 20° from [10−1]": 4.4}, "hole_density_of_states_mass_mₑ": 1.3, "effective_density_of_valence_states_at_300_K_per_cm3": 3.7e+19, "valence_top_at": "Γ", "distance_to_the_next_valence_band_eV": 0.0}, "ground_state": {"method": "r²SCAN", "program": "dft", "energy_above_hull_meV_per_atom": 53, "magnetic_order": "none"}, "run_times": {"this_property": ["r²SCAN single point with band energies, 5 runs (12 atoms, 36 k-points): from 5 s (bands at 69 k-points) to 11 s (bands at 320 k-points) on 16 vCPUs, summing to 42 s.", "BoltzTraP2, band interpolation and Boltzmann transport (12 atoms, 5 bands, 591 irreducible k-points): 9 s on 4 vCPUs (Intel Xeon).", "Together these used 12 vCPU-minutes."]}}